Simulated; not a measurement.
{"formula": "Ca3AsN", "space_group": "Pnma", "property": "surface energy and band edges", "of": {"face": "(1 0 0)", "termination": "Ca, with CaAsN at 1.46 Å beneath it as cut"}, "method": {"name": "r²SCAN on a slab, with HSE06 for the band edges that are marked so", "program": "dft", "known_error": "In our tests on ten faces, ionisation energies were on average 0.4 eV off in HSE06 and 0.8 in r²SCAN, and up to 1.1 and 1.7 too low (MgO), and seven faces' affinities 0.3 and 0.4 eV off on average, and up to 0.9 and 1.2; the surface energy is untested."}, "notes": ["The band edges are the crystal's own, and leave out the face's states in the gap.", "The cut breaks 12.6 Ca–As (3.21 to 3.51 Å) and 6.3 Ca–N (2.40 Å) bonds per nm², besides 6.3 Ca–As (3.77 Å) contacts, for the two new faces together.", "The slab is bare and stoichiometric. A learned potential (PET-OMat) chose its cut and starting positions, from which r²SCAN relaxed it, with its middle held. A reconstruction may have been missed.", "The remaining notes are on the crystal's structure and ground state.", "The gap in r²SCAN is typically 20 to 30% too narrow, by our tests."], "caution": "Some of these results are doubtful; see the notes after them.", "structure": {"cell": {"a": 6.699, "b": 9.502, "c": 6.701}, "sites": [["Ca", "4c", 0.0062, 0.25, 0.0396], ["Ca", "8d", 0.2186, 0.0204, 0.7186], ["As", "4c", 0.4834, 0.25, -0.0019], ["N", "4a", 0, 0, 0]], "relaxed_in": "r²SCAN", "starting_structure": "a measured one from the Crystallography Open Database", "slab": {"atoms": 60, "thickness_A": 20.1, "surface_cell": {"a": 6.7, "b": 9.5, "gamma": 90.0}}}, "values": {"surface_energy_J_per_m2": 0.89, "ionisation_energy_eV": 1.9, "electron_affinity_eV": 0.64, "ionisation_energy_hse06_eV": 2.1, "electron_affinity_hse06_eV": 0.4, "gap_at_face_eV": 0.66, "empty_surface_states_below_conduction_bottom_eV": 0.6, "tensile_surface_stress_averaged_over_directions_N_per_m": 0.7, "outer_atoms_move_out_from_slab_middle_A": {"Ca": -0.32}}, "ground_state": {"method": "r²SCAN", "program": "dft", "energy_above_hull_meV_per_atom": 0, "magnetic_order": "none"}, "notes_on_the_results": {"notes": ["The lowest of the face's empty states lies only 1.24 eV under the vacuum level, and so may reach well outside the face.", "The surface stress isn't converged with thickness: a thinner slab gives 0.5 N/m."]}, "run_times": {"this_property": ["The learned potential PET-OMat, first guess at the structure, which DFT may not use (20 atoms): 10 s on 4 vCPUs (AMD EPYC).", "The learned potential PET-OMat, screening and relaxations of candidate slabs, 4 runs (at most 128 atoms): from 64 s (1 face) to 9.7 min (12 faces) on 16 vCPUs, summing to 14 min.", "r²SCAN relaxation in a fixed cell, 2 runs (40 atoms, 6 k-points, cell with vacuum): 73 s (6 steps) and 1.9 min (5 steps) on 4 vCPUs.", "r²SCAN relaxation in a fixed cell (80 atoms, 4 k-points, cell with vacuum, 5 steps): 76 s on 16 vCPUs (AMD EPYC).", "r²SCAN single point, 5 runs: from 16 s (20 atoms, 90 k-points) to 2.7 min (40 atoms, 15 k-points, cell with vacuum) on 4 vCPUs, summing to 4.7 min.", "r²SCAN single point (40 atoms, 15 k-points, cell with vacuum): 37 s on 16 vCPUs (AMD EPYC).", "r²SCAN single point (80 atoms, 9 k-points, cell with vacuum): 5 s on one H100 GPU.", "r²SCAN relaxation in a fixed cell, 3 runs (cell with vacuum): from 65 s (60 atoms, 12 k-points, 6 steps) to 2.2 min (120 atoms, 6 k-points, 5 steps) on 16 vCPUs (AMD EPYC), summing to 4.7 min.", "r²SCAN single point, 6 runs (cell with vacuum): from 35 s (60 atoms, 15 k-points) to 2.8 min (60 atoms, 81 k-points) on 16 vCPUs (AMD EPYC), summing to 7.5 min.", "r²SCAN single point, 3 runs: from 11 s (20 atoms, 3×3×3 k-mesh) to 55 s (40 atoms, 6 k-points, cell with vacuum) on 4 vCPUs (AMD EPYC), summing to 2.0 min.", "r²SCAN single point with band energies, 3 runs (bands at 14 k-points, cell with vacuum): from 83 s (60 atoms, 15 k-points) to 4.0 min (120 atoms, 9 k-points) on 16 vCPUs (AMD EPYC), summing to 6.8 min.", "r²SCAN single point with band energies, 2 runs (20 atoms, bands at 1 k-point): 12 s (3×3×3 k-mesh) and 18 s (32 k-points) on 4 vCPUs (AMD EPYC).", "HSE06 single point (20 atoms, 32 k-points): 28 s on 32 vCPUs (AMD EPYC).", "HSE06 single point, 3 runs (cell with vacuum): from 1.8 min (40 atoms, 6 k-points) to 4.8 min (80 atoms, 4 k-points) on 16 vCPUs (AMD EPYC), summing to 8.6 min.", "Together these used 13 vCPU-hours and 5 s of an H100.", "These runs were for 4 cuts of its faces together."]}}